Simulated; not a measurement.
{"series": "Ions by the loss of L from Rh(acac)L (L neutral), in the gas", "what_changes": "the ligand L", "about": "These values are gathered from the members' own records, and the series may have further members that aren't given here. A pair of members is compared in the methods that have both. The methods disagree on it if two put it in opposite orders, each by more than any stated margin, and it's otherwise too close to tell if one is within that margin. Signs are counted likewise. A percentage is null where the mean size is within the margin. Agreement between methods doesn't show that they're right.", "quantities": [{"quantity": "the threshold at 0 K of dissociative ionisation, in eV", "methods_and_checks": ["A threshold is the least energy that an electron has to bring for the parts at rest, with no barrier or resonance calculated, and a negative one means that the step gives out energy. Single points in PySCF, in a triple-zeta basis with diffuse functions (quadruple zeta for CCSD(T)), on ωB97X-D3(BJ) structures, with a shared spin–orbit shift and, unless the value is vertical, zero-point energy. A member may never have been made. Each ion has the lowest form that any start reached. Other isomers weren't searched for, and may lie lower. The check that follows covers only the members that are marked as within it. On 16 measured thresholds of dissociative ionisation (of halomethanes, three hydrides and three carbonyls), ωB97M-V is off by a mean of 0.25 eV (2.1%), which passes the limit of 3% that was set beforehand, as do its trends."], "members": [{"member": "e⁻ + Rh(acac)(cod) → Rh(acac)⁺ + cod + 2 e⁻ (L = cod, 1,5-cyclooctadiene)", "ωB97M-V": 10.56, "PBE0-D3(BJ)": 10.65, "r²SCAN-D4": 10.88, "B2GP-PLYP-D3(BJ)": 11.19}, {"member": "e⁻ + Rh(acac)(chd) → Rh(acac)⁺ + chd + 2 e⁻ (L = chd, 1,3-cyclohexadiene)", "ωB97M-V": 9.93, "PBE0-D3(BJ)": 10.02, "r²SCAN-D4": 10.2, "B2GP-PLYP-D3(BJ)": 10.57}, {"member": "e⁻ + Rh(acac)(C4H6) → Rh(acac)⁺ + 1,3-C4H6 + 2 e⁻ (L = C4H6, butadiene)", "ωB97M-V": 9.85, "PBE0-D3(BJ)": 9.94, "r²SCAN-D4": 10.11, "B2GP-PLYP-D3(BJ)": 10.42}, {"member": "e⁻ + Rh(acac)(C2H4) → Rh(acac)⁺ + C2H4 + 2 e⁻ (L = C2H4, ethylene)", "ωB97M-V": 8.72, "PBE0-D3(BJ)": 8.77, "r²SCAN-D4": 8.85, "B2GP-PLYP-D3(BJ)": 8.97}, {"member": "e⁻ + Rh(acac)(CO) → Rh(acac)⁺ + CO + 2 e⁻ (L = CO, carbonyl)", "ωB97M-V": 8.99, "PBE0-D3(BJ)": 9.22, "r²SCAN-D4": 9.42, "B2GP-PLYP-D3(BJ)": 9.4}], "agreement": {"margin": 0.05, "all methods": {"on_each_member's_sign": {"agree": 5, "disagree": 0}, "on_each_pair's_order": {"agree": 10, "disagree": 0}}, "PBE0-D3(BJ) against ωB97M-V": {"on_each_member's_sign": {"agree": 5, "disagree": 0}, "on_each_pair's_order": {"agree": 10, "disagree": 0}, "mean_difference": 0.11, "mean_absolute_difference_as_percent_of_the_mean_size": 1.1, "mean_absolute_difference_in_changes_between_members_as_percent_of_their_mean_size": 7.8}, "r²SCAN-D4 against ωB97M-V": {"on_each_member's_sign": {"agree": 5, "disagree": 0}, "on_each_pair's_order": {"agree": 10, "disagree": 0}, "mean_difference": 0.282, "mean_absolute_difference_as_percent_of_the_mean_size": 2.9, "mean_absolute_difference_in_changes_between_members_as_percent_of_their_mean_size": 14.3}, "B2GP-PLYP-D3(BJ) against ωB97M-V": {"on_each_member's_sign": {"agree": 5, "disagree": 0}, "on_each_pair's_order": {"agree": 10, "disagree": 0}, "mean_difference": 0.5, "mean_absolute_difference_as_percent_of_the_mean_size": 5.2, "mean_absolute_difference_in_changes_between_members_as_percent_of_their_mean_size": 21.6}}}, {"quantity": "the threshold at 0 K of dissociative attachment, with the electron on what remains, in eV", "methods_and_checks": ["A threshold is the least energy that an electron has to bring for the parts at rest, with no barrier or resonance calculated, and a negative one means that the step gives out energy. Single points in PySCF, in a triple-zeta basis with diffuse functions (quadruple zeta for CCSD(T)), on ωB97X-D3(BJ) structures, with a shared spin–orbit shift and, unless the value is vertical, zero-point energy. A member may never have been made. Each ion has the lowest form that any start reached. Other isomers weren't searched for, and may lie lower. Thresholds of attachment aren't checked against measurements."], "members": [{"member": "e⁻ + Rh(acac)(cod) → Rh(acac)⁻ + cod (L = cod, 1,5-cyclooctadiene)", "note": "The methods disagree on the spin of Rh(acac)⁻: the quartet is lower in B2GP-PLYP-D3(BJ), by up to 0.12 eV. The relaxed Rh(acac)⁻ is taken as the doublet in every method. In ωB97M-V, Rh(acac)⁻ is a mixture of spins (⟨S²⟩ is 1.20, against 0.75 for a pure doublet), and no energy is corrected for that.", "ωB97M-V": 3.03, "PBE0-D3(BJ)": 3.19, "r²SCAN-D4": 3.41, "B2GP-PLYP-D3(BJ)": 3.79}, {"member": "e⁻ + Rh(acac)(chd) → Rh(acac)⁻ + chd (L = chd, 1,3-cyclohexadiene)", "note": "The methods disagree on the spin of Rh(acac)⁻: the quartet is lower in B2GP-PLYP-D3(BJ), by up to 0.12 eV. The relaxed Rh(acac)⁻ is taken as the doublet in every method. In ωB97M-V, Rh(acac)⁻ is a mixture of spins (⟨S²⟩ is 1.20, against 0.75 for a pure doublet), and no energy is corrected for that.", "ωB97M-V": 2.41, "PBE0-D3(BJ)": 2.56, "r²SCAN-D4": 2.73, "B2GP-PLYP-D3(BJ)": 3.17}, {"member": "e⁻ + Rh(acac)(C4H6) → Rh(acac)⁻ + 1,3-C4H6 (L = C4H6, butadiene)", "note": "The methods disagree on the spin of Rh(acac)⁻: the quartet is lower in B2GP-PLYP-D3(BJ), by up to 0.12 eV. The relaxed Rh(acac)⁻ is taken as the doublet in every method. In ωB97M-V, Rh(acac)⁻ is a mixture of spins (⟨S²⟩ is 1.20, against 0.75 for a pure doublet), and no energy is corrected for that.", "ωB97M-V": 2.33, "PBE0-D3(BJ)": 2.48, "r²SCAN-D4": 2.64, "B2GP-PLYP-D3(BJ)": 3.02}, {"member": "e⁻ + Rh(acac)(C2H4) → Rh(acac)⁻ + C2H4 (L = C2H4, ethylene)", "note": "The methods disagree on the spin of Rh(acac)⁻: the quartet is lower in B2GP-PLYP-D3(BJ), by up to 0.12 eV. The relaxed Rh(acac)⁻ is taken as the doublet in every method. In ωB97M-V, Rh(acac)⁻ is a mixture of spins (⟨S²⟩ is 1.20, against 0.75 for a pure doublet), and no energy is corrected for that.", "ωB97M-V": 1.2, "PBE0-D3(BJ)": 1.31, "r²SCAN-D4": 1.38, "B2GP-PLYP-D3(BJ)": 1.57}, {"member": "e⁻ + Rh(acac)(CO) → Rh(acac)⁻ + CO (L = CO, carbonyl)", "note": "The methods disagree on the spin of Rh(acac)⁻: the quartet is lower in B2GP-PLYP-D3(BJ), by up to 0.12 eV. The relaxed Rh(acac)⁻ is taken as the doublet in every method. In ωB97M-V, Rh(acac)⁻ is a mixture of spins (⟨S²⟩ is 1.20, against 0.75 for a pure doublet), and no energy is corrected for that.", "ωB97M-V": 1.47, "PBE0-D3(BJ)": 1.76, "r²SCAN-D4": 1.95, "B2GP-PLYP-D3(BJ)": 2.0}], "agreement": {"margin": 0.05, "all methods": {"on_each_member's_sign": {"agree": 5, "disagree": 0}, "on_each_pair's_order": {"agree": 10, "disagree": 0}}, "PBE0-D3(BJ) against ωB97M-V": {"on_each_member's_sign": {"agree": 5, "disagree": 0}, "on_each_pair's_order": {"agree": 10, "disagree": 0}, "mean_difference": 0.172, "mean_absolute_difference_as_percent_of_the_mean_size": 8.2, "mean_absolute_difference_in_changes_between_members_as_percent_of_their_mean_size": 8.0}, "r²SCAN-D4 against ωB97M-V": {"on_each_member's_sign": {"agree": 5, "disagree": 0}, "on_each_pair's_order": {"agree": 10, "disagree": 0}, "mean_difference": 0.334, "mean_absolute_difference_as_percent_of_the_mean_size": 16.0, "mean_absolute_difference_in_changes_between_members_as_percent_of_their_mean_size": 14.6}, "B2GP-PLYP-D3(BJ) against ωB97M-V": {"on_each_member's_sign": {"agree": 5, "disagree": 0}, "on_each_pair's_order": {"agree": 10, "disagree": 0}, "mean_difference": 0.622, "mean_absolute_difference_as_percent_of_the_mean_size": 29.8, "mean_absolute_difference_in_changes_between_members_as_percent_of_their_mean_size": 22.0}}}]}